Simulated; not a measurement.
{"series": "Responses to fields and strains: HfO2 with 4 Gd on cation sites, 2 X on cation sites and 2 anion vacancies, in a cell of 32 formula units, stress-free", "what_changes": "the element X", "about": "These values are gathered from the members' own records, and the series may have further members that aren't given here. A pair of members is compared in the methods that have both. The methods disagree on it if two put it in opposite orders, each by more than any stated margin, and it's otherwise too close to tell if one is within that margin. Signs are counted likewise. A percentage is null where the mean size is within the margin. Agreement between methods doesn't show that they're right.", "quantities": [{"quantity": "the polar phase's mean static permittivity", "methods_and_checks": ["DFT, for one domain at 0 K, from structures that the learned potential PET-MAD proposed. Each functional has its own relaxations. Against measurements, the static permittivity of stress-free cells in r²SCAN+rVV10 had errors of −31 to +145% (8 values) in HfO2 and its alloys and −11 to +27% (6 values) in ZrO2 and its alloys."], "members": [{"member": "Si", "note": "In every method the polar cell lies 25 to 40% of the way from the pure phase to the tetragonal phase, so its piezoelectric constants can be far from an undistorted one's.", "r²SCAN+rVV10": 34.7, "r²SCAN": 28.4, "PBEsol": 42.8, "LDA": 24.9}, {"member": "Ge", "r²SCAN+rVV10": 22.0, "r²SCAN": 22.4, "PBEsol": 23.8, "LDA": 23.5, "HSE06": 21.6}, {"member": "Ce", "note": "In every method the polar cell lies 41% of the way from the pure phase to the tetragonal phase, so its piezoelectric constants can be far from an undistorted one's.", "r²SCAN+rVV10": 25.2, "r²SCAN": 26.2}, {"member": "Ti", "note": "In every method the polar cell lies 26% of the way from the pure phase to the antipolar phase, so its piezoelectric constants can be far from an undistorted one's.", "r²SCAN+rVV10": 23.2, "r²SCAN": 23.9, "PBEsol": 24.6, "LDA": 23.4, "HSE06": 23.2}], "agreement": {"margin": 0.3, "all methods": {"on_each_member's_sign": {"agree": 4, "disagree": 0}, "on_each_pair's_order": {"agree": 5, "disagree": 0, "too_close_to_tell": 1}}, "r²SCAN against r²SCAN+rVV10": {"on_each_member's_sign": {"agree": 4, "disagree": 0}, "on_each_pair's_order": {"agree": 6, "disagree": 0}, "mean_difference": -1.05, "mean_absolute_difference_as_percent_of_the_mean_size": 8.0, "mean_absolute_difference_in_changes_between_members_as_percent_of_their_mean_size": 55.4}, "PBEsol against r²SCAN+rVV10": {"on_each_member's_sign": {"agree": 3, "disagree": 0}, "on_each_pair's_order": {"agree": 3, "disagree": 0}, "mean_difference": 3.77, "mean_absolute_difference_as_percent_of_the_mean_size": 14.1, "mean_absolute_difference_in_changes_between_members_as_percent_of_their_mean_size": 52.8}, "LDA against r²SCAN+rVV10": {"on_each_member's_sign": {"agree": 3, "disagree": 0}, "on_each_pair's_order": {"disagree": 0, "too_close_to_tell": 1}, "mean_difference": -2.7, "mean_absolute_difference_as_percent_of_the_mean_size": 14.4, "mean_absolute_difference_in_changes_between_members_as_percent_of_their_mean_size": 89.0}, "HSE06 against r²SCAN+rVV10": {"on_each_member's_sign": {"disagree": 0}, "on_each_pair's_order": {"agree": 1, "disagree": 0}, "mean_difference": -0.2, "mean_absolute_difference_as_percent_of_the_mean_size": 0.9, "mean_absolute_difference_in_changes_between_members_as_percent_of_their_mean_size": 33.3}}}, {"quantity": "the polar phase's e33, in C/m²", "methods_and_checks": ["DFT, for one domain at 0 K, from structures that the learned potential PET-MAD proposed. Each functional has its own relaxations. Signs are for an axis along the polarisation, as counted from the fluorite structure. This quantity wasn't checked against measurements in HfO2 or ZrO2."], "members": [{"member": "Si", "note": "In every method the polar cell lies 25 to 40% of the way from the pure phase to the tetragonal phase, so its piezoelectric constants can be far from an undistorted one's.", "r²SCAN": -1.01, "PBEsol": -7.16, "LDA": -1.46}, {"member": "Ge", "r²SCAN": -0.6, "PBEsol": -0.67, "LDA": -0.79, "HSE06": -0.57}, {"member": "Ce", "note": "In every method the polar cell lies 41% of the way from the pure phase to the tetragonal phase, so its piezoelectric constants can be far from an undistorted one's.", "r²SCAN": -0.49}, {"member": "Ti", "note": "In every method the polar cell lies 26% of the way from the pure phase to the antipolar phase, so its piezoelectric constants can be far from an undistorted one's.", "r²SCAN": -0.63, "PBEsol": -0.65, "HSE06": -0.64}]}, {"quantity": "the polar phase's d33 with its plane clamped, in pm/V", "methods_and_checks": ["DFT, for one domain at 0 K, from structures that the learned potential PET-MAD proposed. Each functional has its own relaxations. Signs are for an axis along the polarisation, as counted from the fluorite structure. This quantity wasn't checked against measurements in HfO2 or ZrO2."], "members": [{"member": "Si", "note": "In every method the polar cell lies 25 to 40% of the way from the pure phase to the tetragonal phase, so its piezoelectric constants can be far from an undistorted one's.", "r²SCAN": -3.15, "PBEsol": -36.9, "LDA": -4.38}, {"member": "Ge", "r²SCAN": -1.74, "PBEsol": -1.98, "LDA": -2.17, "HSE06": -1.65}, {"member": "Ce", "note": "In every method the polar cell lies 41% of the way from the pure phase to the tetragonal phase, so its piezoelectric constants can be far from an undistorted one's.", "r²SCAN": -1.21}, {"member": "Ti", "note": "In every method the polar cell lies 26% of the way from the pure phase to the antipolar phase, so its piezoelectric constants can be far from an undistorted one's.", "r²SCAN": -1.6, "PBEsol": -1.72, "HSE06": -1.63}]}, {"quantity": "the tetragonal phase's mean static permittivity", "methods_and_checks": ["DFT, for one domain at 0 K, from structures that the learned potential PET-MAD proposed. Each functional has its own relaxations. Against measurements, the static permittivity of stress-free cells in r²SCAN+rVV10 had errors of −31 to +145% (8 values) in HfO2 and its alloys and −11 to +27% (6 values) in ZrO2 and its alloys."], "members": [{"member": "Si", "note": "In every method the tetragonal cell has distorted with the cell's own period, and only 36 to 41% of the Hf and Zr that could have eight bonds keep them. That can halve its permittivity.", "r²SCAN+rVV10": 24.7, "r²SCAN": 25.5, "PBEsol": 26.2, "LDA": 24.8, "HSE06": 24.4}, {"member": "Ge", "note": "In every method the tetragonal cell has distorted with the cell's own period, and only 46 to 51% of the Hf and Zr that could have eight bonds keep them. That can halve its permittivity.", "r²SCAN+rVV10": 31.5, "r²SCAN": 33.9, "PBEsol": 33.8, "LDA": 33.1, "HSE06": 31.9}, {"member": "Ce", "note": "In every method the tetragonal cell has distorted with the cell's own period, and only 15 to 36% of the Hf and Zr that could have eight bonds keep them. That can halve its permittivity.", "r²SCAN+rVV10": 28.0, "r²SCAN": 28.6, "PBEsol": 29.6, "LDA": 30.1, "HSE06": 29.0}, {"member": "Ti", "note": "In r²SCAN+rVV10 it's nearer to the cubic phase than to the tetragonal one. In every method the tetragonal cell has distorted with the cell's own period, and only 26% of the Hf and Zr that could have eight bonds keep them. That can halve its permittivity.", "r²SCAN+rVV10": 23.6, "r²SCAN": 24.1, "PBEsol": 24.6, "LDA": 23.5, "HSE06": 23.2}], "agreement": {"margin": 0.3, "all methods": {"on_each_member's_sign": {"agree": 4, "disagree": 0}, "on_each_pair's_order": {"agree": 6, "disagree": 0}}, "r²SCAN against r²SCAN+rVV10": {"on_each_member's_sign": {"agree": 4, "disagree": 0}, "on_each_pair's_order": {"agree": 6, "disagree": 0}, "mean_difference": 1.08, "mean_absolute_difference_as_percent_of_the_mean_size": 4.0, "mean_absolute_difference_in_changes_between_members_as_percent_of_their_mean_size": 21.9}, "PBEsol against r²SCAN+rVV10": {"on_each_member's_sign": {"agree": 4, "disagree": 0}, "on_each_pair's_order": {"agree": 6, "disagree": 0}, "mean_difference": 1.6, "mean_absolute_difference_as_percent_of_the_mean_size": 5.9, "mean_absolute_difference_in_changes_between_members_as_percent_of_their_mean_size": 14.8}, "LDA against r²SCAN+rVV10": {"on_each_member's_sign": {"agree": 4, "disagree": 0}, "on_each_pair's_order": {"agree": 6, "disagree": 0}, "mean_difference": 0.925, "mean_absolute_difference_as_percent_of_the_mean_size": 3.6, "mean_absolute_difference_in_changes_between_members_as_percent_of_their_mean_size": 30.0}, "HSE06 against r²SCAN+rVV10": {"on_each_member's_sign": {"agree": 4, "disagree": 0}, "on_each_pair's_order": {"agree": 6, "disagree": 0}, "mean_difference": 0.175, "mean_absolute_difference_as_percent_of_the_mean_size": 1.9, "mean_absolute_difference_in_changes_between_members_as_percent_of_their_mean_size": 18.1}}}, {"quantity": "the monoclinic phase's mean static permittivity", "methods_and_checks": ["DFT, for one domain at 0 K, from structures that the learned potential PET-MAD proposed. Each functional has its own relaxations. Against measurements, the static permittivity of stress-free cells in r²SCAN+rVV10 had errors of −31 to +145% (8 values) in HfO2 and its alloys and −11 to +27% (6 values) in ZrO2 and its alloys."], "members": [{"member": "Si", "r²SCAN+rVV10": 16.6, "r²SCAN": 17.1, "PBEsol": 17.5, "LDA": 16.7, "HSE06": 16.6}, {"member": "Ge", "note": "Its own record lists a doubt. Of two searches for the stress-free monoclinic phase, before any neutral vacancy was added, the less distorted cell was kept, which lay 19% of the way to another phase or variant. The other, at 39%, was 5 meV per formula unit lower in r²SCAN+rVV10.", "r²SCAN+rVV10": 17.3, "r²SCAN": 17.8, "PBEsol": 18.0, "LDA": 17.1, "HSE06": 17.3}, {"member": "Ce", "r²SCAN+rVV10": 18.5, "r²SCAN": 18.9, "PBEsol": 19.2, "LDA": 18.4, "HSE06": 18.0}, {"member": "Ti", "r²SCAN+rVV10": 18.6, "r²SCAN": 19.6, "PBEsol": 19.4, "LDA": 18.2, "HSE06": 18.8}], "agreement": {"margin": 0.2, "all methods": {"on_each_member's_sign": {"agree": 4, "disagree": 0}, "on_each_pair's_order": {"agree": 5, "disagree": 0, "too_close_to_tell": 1}}, "r²SCAN against r²SCAN+rVV10": {"on_each_member's_sign": {"agree": 4, "disagree": 0}, "on_each_pair's_order": {"agree": 5, "disagree": 0, "too_close_to_tell": 1}, "mean_difference": 0.6, "mean_absolute_difference_as_percent_of_the_mean_size": 3.4, "mean_absolute_difference_in_changes_between_members_as_percent_of_their_mean_size": 25.0}, "PBEsol against r²SCAN+rVV10": {"on_each_member's_sign": {"agree": 4, "disagree": 0}, "on_each_pair's_order": {"agree": 5, "disagree": 0, "too_close_to_tell": 1}, "mean_difference": 0.775, "mean_absolute_difference_as_percent_of_the_mean_size": 4.4, "mean_absolute_difference_in_changes_between_members_as_percent_of_their_mean_size": 9.7}, "LDA against r²SCAN+rVV10": {"on_each_member's_sign": {"agree": 4, "disagree": 0}, "on_each_pair's_order": {"agree": 5, "disagree": 0, "too_close_to_tell": 1}, "mean_difference": -0.15, "mean_absolute_difference_as_percent_of_the_mean_size": 1.1, "mean_absolute_difference_in_changes_between_members_as_percent_of_their_mean_size": 22.2}, "HSE06 against r²SCAN+rVV10": {"on_each_member's_sign": {"agree": 4, "disagree": 0}, "on_each_pair's_order": {"agree": 5, "disagree": 0, "too_close_to_tell": 1}, "mean_difference": -0.075, "mean_absolute_difference_as_percent_of_the_mean_size": 1.0, "mean_absolute_difference_in_changes_between_members_as_percent_of_their_mean_size": 29.2}}}]}